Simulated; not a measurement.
{"material": "amorphous SiO₂/largely crystalline HfO₂ with an oxide layer of 75% Li and 25% Sc", "family": "dipole layers between amorphous silica and largely crystalline hafnia", "design": {"dopant": "Li", "codopant": "Sc", "share": 25}, "added_cations_1e14_per_cm2": {"Li": 5.44, "Sc": 1.81}, "method": "Learned potentials made this structure. NEP89 quenched the two films, and PET-MAD relaxed them, and then, with every mass set to 25 u, melted the middle of the stack at 5000 K, held it at 3200 K for 4.5 ps, cooled it to 1400 K in 9 ps and then to 100 K, and relaxed it. r²SCAN in our DFT code at 500 eV (PAW, Γ point, dipole correction) then relaxed it for up to 12 steps, towards 0.12 eV/Å. Atoms tagged 0 stayed where the potentials put them, and those tagged 2 moved as one body. The undoped stacks' and crystalline oxides' values were calculated beforehand in our DFT code, with the same PAW files. A threshold shift is the vacuum step of a blank, which is the same stack with a layer of HfO₂, less this stack's.", "check_against_measurements": {"summary": "This method missed its check against measured shifts twice. At first, against the stack with no layer, only three of La, Al, Y, Mg and Sc had the right sign, where four were asked. The blank was brought in after that, and Ti, Ta, Sr and three lanthanides were tried, the last with Y standing in for them in the melt. Differences between layers were then 0.32 V off (root mean square), where 0.25 was allowed and predicting no change gives 0.44. Against the blank, ten of the 11 shifts were too negative, and two of the three measured as positive weren't reproduced. The most negative shift was about twice the largest reported for it, and for the four new elements with negative measured shifts, differences were no better than predicting none. So the check supports a large change's direction, and not its size. Most measured doses are unknown, and two values are inferred from abstracts. The other elements, and the gap, thickness and energy, are unchecked.", "properties": {"threshold shift": {"bar": "missed, with differences between layers 0.32 V off, where 0.25 was allowed and predicting no change gives 0.44, and two of three measured positive shifts not reproduced", "least_change_taken_as_resolved": "0.75 V"}}}, "limits": "There is no silicon channel, gate metal or fixed charge, and the layer was put at the interface by hand. The potentials have no explicit long-range electrostatics. PET-MAD's energies favour large dipoles more than r²SCAN's do, so it probably exaggerates differences between layers. The slab's free faces can set its gap. The melt's height is fixed by an assumed volume for each oxide, which the added thickness mostly repeats.", "zero_of_the_shifts": "The blank only adds HfO₂ to HfO₂, which should shift nothing, yet its vacuum step lies 0.26 ± 0.05 V from that of the stack with no layer, for an unknown cause. So the zero of these shifts is unsure by about that much, and those from the blank were mostly more negative than the measured ones.", "cells": 127, "threshold_shift_V": {"mean": -0.676, "standard_error": 0.066}, "added_thickness_angstrom": {"mean": 1.236, "standard_error": 0.022}, "slab_gap_r2SCAN_plus_HSE06_opening_eV": {"mean": 5.054, "standard_error": 0.044}, "energy_per_cation_from_crystalline_oxide_eV": {"mean": -0.465, "standard_error": 0.03}, "single_cells_shifts_V": [-0.79, -0.38, -1.44, -1.41, -1.25, -0.65, -1.09, -0.72, -1.67, -0.76, -1.4, -0.89, -0.29, -0.01, -0.33, -0.15, -3.27, -2.83, 0.08, -0.11, -1.46, -0.7, 0.84, -0.73, -0.93, -0.64, -1.51, -0.87, -0.78, 0.87, 0.06, -0.57, -1.08, -1.32, 0.7, -1.27, -0.62, -0.42, -0.46, -1.49, -1.15, -0.41, -0.35, -1.1, -0.88, -0.16, -0.82, 0.43, -0.81, -1.35, 0.11, 0.05, -0.48, 0.25, 0.02, -0.63, -0.63, -1.21, -1.21, -1.24, -0.71, -0.52, 0.12, -1.33, -0.96, -1.01, -0.84, -0.38, -0.84, -0.16, -0.84, 1.02, 0.74, -0.33, -0.5, -2.45, -0.74, -1.07, -0.94, -0.43, -0.38, -1.44, -1.59, -0.56, 0.14, -1.09, -1.85, -0.12, -1.08, -0.33, -0.34, -1.04, -0.29, -1.77, -1.15, -0.32, -1.27, -0.62, -1.16, -2.0, -2.61, 1.21, -0.71, 0.22, -1.01, -1.3, -0.66, 0.43, -0.88, -0.18, -0.16, -0.0, -0.81, -0.28, -0.68, -0.54, -0.57, -0.76, -1.47, -0.17, 0.16, 0.15, -0.68, -1.0, 0.78, 0.89, -1.55], "report": "Means over 127 cells, each ± its standard error. Learned potentials melted, quenched and relaxed them, and r²SCAN relaxed their middles further.\nLeft out: 1 because an atom of the melt reached an outer face.\nThreshold shift from the blank: −0.68 ± 0.07 V. Single cells scatter by 0.75 V, with quartiles of −1.10, −0.70 and −0.28 V.\nThat is a dipole of −0.25 ± 0.02 D for each added cation, counted positive where the hafnia's side is positive.\nFrom the stack with no layer, the shift would be −0.41 ± 0.06 V. The check against measurements didn't settle which zero is better.\nFormal ionic charges on the same atoms, with no electronic screening, would give −0.53 ± 0.26 V from the blank.\nIn 4 of the cells, HSE06 at fixed atoms moves the shift by −0.01 ± 0.01 V. That isn't included.\nNo measured shift was compared for Li.\nMeasured with Sc alone, in other stacks: −0.05 V for a whole film of its oxide, with fixed charge taken out (Adachi et al., ECS Transactions 11(4), 157, 2007).\nLi: effective coordination number 3.0, with Li–O bonds of 1.96 Å. Of its oxygens, 62% also bind Si and 56% Hf. Its depths have a standard deviation of 2.5 Å.\nSc: effective coordination number 4.7, with Sc–O bonds of 2.06 Å. Of its oxygens, 49% also bind Si and 62% Hf. Its depths have a standard deviation of 1.8 Å.\nAgainst the stack with no layer, Si–O–Si bridges change by −2.3 ± 0.2 a cell, and oxygens on just one Si by +4.8 ± 0.3. Against the blank, whose HfO₂ itself opens about two bridges, they change by −0.3 ± 0.2 and +0.7 ± 0.3.\nThickness added to the stack with no layer: +1.24 ± 0.02 Å. The melt was held 1.23 Å taller, by an assumed 16.9 Å³ for each added cation with its oxygen, so this thickness mostly repeats an input.\nGap of the whole slab: 5.05 ± 0.04 eV, against 5.09 in the blank. It is r²SCAN's mean of 4.02 eV, plus the 1.04 eV that HSE06 adds in 4 of the cells.\nIn r²SCAN the highest filled state lies 94% on O, with 29% in the two unmelted outer layers. In r²SCAN the lowest empty state lies 46% on Hf, 44% on O, with 68% in the two unmelted outer layers. A state's shares are as our DFT code divides it among the atoms, and another division would give other shares.\nEnergy to take in a cation from Li₂O (space group 225, relaxed in r²SCAN in VASP) and Sc₂O₃ (space group 206, relaxed in r²SCAN in VASP): −0.46 ± 0.03 eV. It includes what the fast quench leaves in the glass.\nr²SCAN's root mean square force on the melted atoms was 0.19 eV/Å before it relaxed them. The largest force left in a cell has a median of 0.10 eV/Å, and is at most 1.06.", "run_times": ["melt and quench of 2 cells with the learned potential PET-MAD, 64 runs (158 atoms): 2,094 to 6,253 s each on 4 vCPUs (AMD EPYC, Intel Xeon).", "r²SCAN relaxation in our DFT code, 127 runs (158 atoms): 86 to 1,004 s each on 16 vCPUs (AMD EPYC, Intel Xeon).", "HSE06 single point in our DFT code, 4 runs (158 atoms): 359 to 595 s each on 16 vCPUs (AMD EPYC, Intel Xeon)."]}